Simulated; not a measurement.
{"formula": "BAsO4", "space_group": "I-4", "property": "surface energy and band edges", "of": {"face": "(3 0 1)", "terminations": ["2 O (out of 3 O), with B at 0.58 Å, As (out of AsO) at 0.95 Å and 3 O at 1.46 Å beneath it as cut", "O (out of AsO), with O (out of 3 O) at 0.90 Å and AsO at 1.43 Å beneath it as cut"]}, "method": {"name": "r²SCAN on a slab", "program": "dft"}, "notes": ["The cut isn't flat, but goes round some atoms.", "The cut breaks 6.4 B–O (1.47 Å) bonds per nm², for the two new faces together.", "The slab's two sides differ, so its energy and stress are their means, and any pair of numbers is in the order of the terminations.", "The slab is bare and stoichiometric. A learned potential (PET-OMat) chose its cut.", "The remaining notes are on the crystal's structure and ground state.", "The gap in r²SCAN is typically 20 to 30% too narrow, by our tests."], "caution": "Some of these results are doubtful; see the notes after them.", "values": {"mean_surface_energy_J_per_m2": null, "ionisation_energy_eV": null, "electron_affinity_eV": null}, "structure": {"cell": {"a": 4.486, "c": 6.813}, "sites": [["B", "2a", 0, 0, 0], ["As", "2c", 0, 0.5, 0.25], ["O", "8g", 0.1579, 0.2246, 0.1175]], "relaxed_in": "r²SCAN", "starting_structure": "a measured one from the Crystallography Open Database", "slab": {"atoms": 66, "thickness_A": 16.1, "surface_cell": {"a": 4.49, "b": 10.7, "gamma": 102.1}}}, "ground_state": {"method": "r²SCAN", "program": "dft", "energy_above_hull_meV_per_atom": 0, "magnetic_order": "none"}, "notes_on_the_results": {"notes": ["As cut, the slab has an electric field inside, from a polar cut or from charge that passes between its sides, and it wasn't relaxed. Another termination of this face needn't have one. Such a field tilts a slab's levels, and makes its energy depend on its thickness. So its figures are unreliable, and none is given as a value.", "The remaining notes are on the crystal's structure and ground state.", "An estimate puts this formula's other structure higher. It rests on a stored DFT result in the DFT code's r²SCAN+rVV10, shifted by a fit to the scale of the DFT code's r²SCAN. Only the shift depends on a structure that a learned potential relaxed."], "on_the_method": {"known_error": "None applies, since it gives no value."}}, "run_times": {"this_property": ["The learned potential PET-OMat, first guess at the structure, which DFT may not use (6 atoms): 7 s on 4 vCPUs (AMD EPYC).", "The learned potential PET-OMat, screening and relaxations of candidate slabs, 3 runs (at most 128 atoms): from 80 s (1 face) to 6.0 min (13 faces) on 16 vCPUs (AMD EPYC), summing to 9.6 min.", "r²SCAN relaxation in a fixed cell, 7 runs (cell with vacuum): from 16 s (30 atoms, 12 k-points, 6 steps) to 2.4 min (66 atoms, 36 k-points, 7 steps) on 16 vCPUs (AMD EPYC), summing to 6.2 min.", "r²SCAN single point, 6 runs: from 6 s (6 atoms, 165 k-points) to 24 s (30 atoms, 15 k-points, cell with vacuum) on 4 vCPUs (AMD EPYC), summing to 86 s.", "r²SCAN single point, 12 runs: from 15 s (30 atoms, 20 k-points, cell with vacuum) to 3.2 min (66 atoms, 78 k-points, cell with vacuum) on 16 vCPUs (AMD EPYC), summing to 15 min.", "r²SCAN single point with band energies, 3 runs (cell with vacuum): from 47 s (48 atoms, 15 k-points, bands at 26 k-points) to 3.5 min (66 atoms, 78 k-points, bands at 26 k-points) on 16 vCPUs (AMD EPYC), summing to 5.5 min.", "r²SCAN single point with band energies, 2 runs (6 atoms, bands at 1 k-point): 4 s (5×5×5 k-mesh) and 7 s (75 k-points) on 4 vCPUs (AMD EPYC).", "HSE06 single point with band energies (6 atoms, 75 k-points, bands at 2 k-points): 8 s on 16 vCPUs (AMD EPYC).", "HSE06 single point, 3 runs (cell with vacuum): from 1.8 min (30 atoms, 6 k-points) to 31 min (42 atoms, 10 k-points) on 16 vCPUs (AMD EPYC), summing to 36 min.", "Together these used 19 vCPU-hours.", "These runs were for 4 cuts of its faces together."]}}